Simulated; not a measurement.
{"formula": "Sc3Mg4Au4", "space_group": "Immm", "property": "Mössbauer parameters", "of": {"nucleus": "197Au"}, "method": {"name": "r²SCAN", "program": "dft", "known_error": "Those of linear gold(I) were 11 to 38% too small, and those of square-planar gold(III) up to 1.9 mm/s off, most of all where the measured one is near zero."}, "notes": ["Spin–orbit coupling is left out, which can move the gradients at and beside Au. In our tests it moved some heavy elements' by next to nothing, and Bi's in Bi₂Se₃ by over half.", "The line was fitted to shifts from −1.47 to +2.45 mm/s, so one outside that range may be further off."], "caution": "Some of these results are doubtful; see the notes after them.", "structure": {"cell": {"a": 3.461, "b": 8.064, "c": 15.974}, "sites": [["Sc", "2a", 0, 0, 0], ["Sc", "4j", 0.5, 0, 0.3984], ["Mg", "8l", 0, 0.3128, 0.3339], ["Au", "4h", 0, 0.2064, 0.5], ["Au", "4i", 0, 0, 0.2584]], "relaxed_in": "r²SCAN", "starting_structure": "a calculated one from the Alexandria database"}, "values": {"sites": {"Au1": {"isomer_shift_mm_per_s": null, "quadrupole_splitting_mm_per_s": 1.45, "Vzz_1e21_V_per_m2": 13.7, "asymmetry": 0.05, "Vzz_axis": "along a"}, "Au2": {"isomer_shift_mm_per_s": null, "quadrupole_splitting_mm_per_s": -1.73, "Vzz_1e21_V_per_m2": -14.9, "asymmetry": 0.77, "Vzz_axis": "along c"}}}, "ground_state": {"method": "r²SCAN", "program": "dft", "energy_above_hull_meV_per_atom": 53, "magnetic_order": "none"}, "notes_on_the_results": {"notes": ["The parameters are for atoms at rest. Velocities are for the γ ray of 77.3 keV. The splitting has the sign of eQVzz, for the ground level's tabulated quadrupole moment Q of +547 mb (Stone, IAEA, INDC(NDS)-0833, 2021). A site's number counts its element's sites in the structure's order.", "At Au1 the isomer shift comes out as +6.23 mm/s.", "At Au2 the isomer shift comes out as +6.71 mm/s.", "At Au2, a coarser mesh of k-points changes the quadrupole splitting by 0.08 mm/s.", "By Löwdin's projections in the DFT code, Au1's d orbitals hold 9.63 electrons, and dxy + dx²−y² − (dxz + dyz)/2 − dz² is −0.01, with z along the axis of Vzz; Au2's d orbitals hold 9.76 electrons, and dxy + dx²−y² − (dxz + dyz)/2 − dz² is +0.03, with z along the axis of Vzz. These counts move charge from anions to cations, so they compare only between sites with like neighbours, and to about 0.03 electron. A positive imbalance makes Vzz more positive, but uneven p orbitals, which aren't counted, often outweigh it.", "The isomer shift is against a source in Pt, from the density at the nucleus by a straight line that is fitted to the measured shifts of 12 sites. It misses those by nearly a fifth of their range, so the shift isn't given as a value."]}, "run_times": {"this_property": ["r²SCAN single point with electric field gradients (11 atoms, 800 k-points): 29 s on 4 vCPUs (AMD EPYC).", "r²SCAN single point with electric field gradients on a coarser k-mesh as a check (11 atoms, 480 k-points): 73 s on 4 vCPUs (Intel Xeon).", "r²SCAN single point (11 atoms, 480 k-points): 16 s on 16 vCPUs (AMD EPYC).", "Together these used 11 vCPU-minutes."]}}